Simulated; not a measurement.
{"formula": "La3ZrAs4", "space_group": "Cmmm", "property": "plasma frequency and Fermi velocity", "method": {"name": "r²SCAN+rVV10", "program": "The DFT code and BoltzTraP2 26.3.1", "known_error": "In our tests on 28 metals, its plasma frequencies missed the measured ones by 13% in the median and were mostly too high, most of all in the magnets Fe and FeSn, at 1.7 and 2.6 times the measured."}, "notes": ["BoltzTraP2 interpolated the bands from 432 irreducible k-points. The sums over the Fermi surface are at 300 K, without spin–orbit coupling. The plasma frequency is Drude's, unscreened. All electrons are taken to have one mean free path λ, which isn't calculated. Correlations that make electrons heavier are left out."], "values": {"plasma_frequency_eV": 3.44, "rms_fermi_velocity_1e5_m_per_s": 6.75, "resistivity_times_mean_free_path_1e-16_ohm_m2": 28.3, "lowest_plasma_frequency_eV": 3.36, "highest_plasma_frequency_eV": 3.52, "resistivity_times_mean_free_path_along_best_axis_1e-16_ohm_m2": 27.4, "resistivity_times_mean_free_path_along_worst_axis_1e-16_ohm_m2": 28.9}, "structure": {"cell": {"a": 8.481, "b": 11.923, "c": 4.211}, "sites": [["La", "2a", 0, 0, 0], ["La", "4f", 0.25, 0.25, 0.5], ["Zr", "2b", 0.5, 0, 0], ["As", "4h", 0.2716, 0, 0.5], ["As", "4i", 0, 0.2626, 0]], "relaxed_in": "r²SCAN+rVV10", "starting_structure": "a calculated one from the Alexandria database"}, "ground_state": {"method": "r²SCAN+rVV10", "program": "dft", "energy_above_hull_meV_per_atom": 53, "magnetic_order": "none"}, "notes_on_the_results": {"notes": ["The plasma frequency is 3.52 eV along c, 3.43 along b and 3.36 along a, with a root mean square of 3.44. On their own k-mesh, these sums have 0.26 states per eV and atom at the Fermi level.", "The resistivity times λ is 27.4 × 10⁻¹⁶ Ω m² along c, 28.7 along b and 28.9 along a, with a harmonic mean of 28.3."]}, "run_times": {"this_property": ["r²SCAN+rVV10 single point with band energies, 5 runs (8 atoms, 240 k-points): from 9 s (bands at 72 k-points) to 25 s (bands at 320 k-points) on 16 vCPUs (AMD EPYC), summing to 87 s.", "BoltzTraP2, band interpolation and Boltzmann transport, 3 runs (8 atoms, 2 bands): from 3 s (72 irreducible k-points) to 3 s (432 irreducible k-points) on 4 vCPUs (Intel Xeon), summing to 9 s.", "Together these used 24 vCPU-minutes."]}}